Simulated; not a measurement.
{"formula": "Rb3Ce2NpS6", "space_group": "C2/m", "property": "electric field gradients and quadrupole couplings", "method": {"name": "r²SCAN+rVV10", "program": "dft", "known_error": "In our tests on 74 crystals, none a known magnet or with a U, 83 quadrupole couplings lay typically 10% from the measured ones, but small ones can be far off, and in four salts with nearly degenerate d orbitals Fe's Mössbauer splittings were mostly 1.6 to 3 times too large."}, "notes": ["The gradients are for atoms at rest. Vzz is the tensor's principal value of largest size. A coupling is the size of eQVzz/h, for the isotope's tabulated quadrupole moment Q (Stone, IAEA, INDC(NDS)-0833, 2021). A site's number counts its element's sites in the structure's order.", "Spin–orbit coupling is left out, which can move the gradients at and beside Ce and Np. In our tests it moved some heavy elements' by next to nothing, and Bi's in Bi₂Se₃ by over half.", "The gradients are those of the magnetic state, whose order, uneven filling of the orbitals or slight distortion can give a site a gradient or an asymmetry that the structure's symmetry forbids. Where it makes a site's atoms differ, the largest is given. An NQR line leaves out the hyperfine field of that order, which would split it.", "The remaining notes are on the crystal's structure and ground state.", "r²SCAN leaves the 4f electron of trivalent Ce at the Fermi level, which can make an insulator a metal. A partly filled 4f shell has several states in r²SCAN, and a calculation can end in one that is up to 0.1 eV per atom above the lowest.", "A partly filled 5f shell has several states in r²SCAN, and a calculation can end in one that is up to 0.1 eV per atom above the lowest, with another gap and another ranking of the magnetic orders.", "The ground state's moments on neptunium are the spins alone, without the orbital moments that spin–orbit coupling brings. The real moments on neptunium, and their order, may be quite different, or they may vanish.", "r²SCAN puts the filled 5f levels of neptunium too high and the empty ones too low, so the real gap may be much wider than r²SCAN's.", "r²SCAN+rVV10 can choose the wrong magnetic order, or give one to a crystal that really has none."], "caution": "The crystal's structure or ground state is in some doubt; see the notes after the results.", "structure": {"cell": {"a": 7.308, "b": 12.658, "c": 7.982, "beta": 107.72}, "sites": [["Rb", "2a", 0, 0, 0], ["Rb", "4g", 0, 0.3323, 0], ["Ce", "4h", 0, 0.1662, 0.5], ["Np", "2d", 0, 0.5, 0.5], ["S", "4i", 0.2366, 0, 0.699], ["S", "8j", 0.2314, 0.3353, 0.6985]], "relaxed_in": "r²SCAN+rVV10", "starting_structure": "a calculated one from the Alexandria database"}, "values": {"sites": {"Rb1": {"Vzz_1e21_V_per_m2": -5.33, "asymmetry": 0.02, "Vzz_axis": "at 45° to its shortest bond (to S)", "isotope": "87Rb", "quadrupole_coupling_size_MHz": 17.2, "highest_NQR_line_MHz": 8.6}, "Rb2": {"Vzz_1e21_V_per_m2": -5.29, "asymmetry": 0.01, "Vzz_axis": "at 45° to its shortest bond (to S)", "isotope": "87Rb", "quadrupole_coupling_size_MHz": 17.1, "highest_NQR_line_MHz": 8.53}, "Ce": {"Vzz_1e21_V_per_m2": null}, "Np": {"Vzz_1e21_V_per_m2": null}, "S1": {"Vzz_1e21_V_per_m2": 0.53, "asymmetry": 0.54, "isotope": "33S", "quadrupole_coupling_size_MHz": 0.894, "highest_NQR_line_MHz": 0.468}, "S2": {"Vzz_1e21_V_per_m2": 0.53, "asymmetry": 0.47, "isotope": "33S", "quadrupole_coupling_size_MHz": 0.896, "highest_NQR_line_MHz": 0.465}}}, "ground_state": {"method": "r²SCAN+rVV10", "program": "dft", "energy_above_hull_meV_per_atom": 0, "magnetic_order": "ferromagnetic", "kind_of_order_is_decided_in_this_method": false}, "notes_on_the_results": {"notes": ["In 10²¹ V/m², Vzz comes out as +5.01 (asymmetry 0.08) at Ce and +16.8 (asymmetry 0.00) at Np. That isn't given as a value, since the f shell may be partly filled, and this calculation can't be relied on for which of its orbitals are filled.", "The remaining notes are on the crystal's structure and ground state.", "The magnetic order is undecided, since the runs disagree on how the lowest states rank.", "The magnetic order is in doubt, since the runs that ranked the orders may have filled the orbitals differently."]}, "run_times": {"this_property": ["r²SCAN+rVV10 single point with electric field gradients (12 atoms, 5×5×5 k-mesh, spin-polarised): 55 s on 16 vCPUs (AMD EPYC)."]}}